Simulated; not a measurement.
{"formula": "Co4SbAs3", "space_group": "Pm", "property": "orbital make-up of the electronic states", "method": {"name": "r²SCAN, with Löwdin's projections of the states", "program": "our DFT code", "known_error": "In our tests on 61 crystals, our DFT code and VASP agreed within 0.05 eV on a centre and 1 point on a share nine times in ten, but another choice of orbitals often changes a share by 10 to 60% of itself, and typically moves a centre by 0.1 eV, or by 0.3 for an early metal's d and 0.7 for a metal's p."}, "notes": ["Our DFT code projects the states on free atoms' orbitals, made orthogonal by Löwdin's method, and our own script averages over energy, so counts and shares are approximate.", "A shell's centre is the mean energy of the middle 80% of its filled states, over all its element's atoms, and its marks are the means around their 10% and 90% points. Its count includes its share of the bonds, so a formally empty shell has one too.", "Energies are from the Fermi level, and states are counted down to −12 eV, or −17 for Sb 5s, Sb 5p, As 4s and As 4p. A shell may have gaps between its marks, so its centre is a mean and needn't be a level. Weight in a distant band can pull a mark far out, and the centre too.", "Densities of states are of both spins, and are converged to about 5%, except beside narrow peaks and in dips. Those at the Fermi level are averaged over about 0.1 eV, so beside a steep edge they take in its tail.", "The rest of the states lies in shells that aren't named, such as most elements' outer s, or in no orbital, as between the atoms. Most metals' empty p shells aren't projected on, so their neighbours' counts and shares take in part of that weight.", "These states are calculated without spin–orbit coupling, which would split Sb 5p.", "The remaining notes are on the crystal's structure and ground state.", "r²SCAN puts the magnetic metals Cr, Fe and Co too low in energy beside many of their compounds, so one that has been made can seem unstable, most of all where that element is among its competing phases."], "caution": "The crystal's structure or ground state is in some doubt; see the notes after the results.", "structure": {"cell": {"a": 5.048, "b": 3.614, "c": 6.294, "beta": 90.1}, "sites": [["Co", "1a", 0, 0, 0], ["Co", "1a", 0.4935, 0, 0.012], ["Co", "1b", 0.003, 0.5, 0.4847], ["Co", "1b", 0.4872, 0.5, 0.4663], ["Sb", "1a", 0.7352, 0, 0.6607], ["As", "1a", 0.2351, 0, 0.3251], ["As", "1b", 0.2495, 0.5, 0.8253], ["As", "1b", 0.7557, 0.5, 0.1591]], "relaxed_in": "r²SCAN", "starting_structure": "a calculated one from the Open Quantum Materials Database"}, "values": {"filled_shells": {"Co 3d": {"electrons_per_atom": 8.0, "centre_eV": -1.96, "lower_mark_eV": -4.2, "upper_mark_eV": -0.7}, "Sb 5s": {"electrons_per_atom": 1.6, "centre_eV": -10.19, "lower_mark_eV": -12.3, "upper_mark_eV": -5.7}, "Sb 5p": {"electrons_per_atom": 3.3, "centre_eV": -4.28, "lower_mark_eV": -7.8, "upper_mark_eV": -1.8}, "As 4s": {"electrons_per_atom": 1.7, "centre_eV": -11.83, "lower_mark_eV": -13.4, "upper_mark_eV": -7.5}, "As 4p": {"electrons_per_atom": 3.6, "centre_eV": -4.36, "lower_mark_eV": -7.0, "upper_mark_eV": -1.9}}, "states_at_the_fermi_level_per_eV_per_atom": 0.48, "mean_states_per_eV_per_atom_in_ranges_from_the_fermi_level": {"−1.5 to 0 eV": 1.29, "−0.3 to 0 eV": 0.53, "0 to 0.3 eV": 0.52, "0 to 1.5 eV": 0.55}, "shares_at_the_fermi_level_percent": {"Co 3d": 70, "As 4p": 18, "Sb 5p": 6, "As 4s": 2, "Sb 5s": 1, "the rest": 4}, "states_at_the_fermi_level_per_eV_per_atom_of_its_element": {"Co 3d": 0.68, "Sb 5s": 0.032, "Sb 5p": 0.23, "As 4s": 0.026, "As 4p": 0.23}}, "ground_state": {"method": "r²SCAN", "program": "our DFT code", "energy_above_hull_meV_per_atom": 80, "magnetic_order": "ferrimagnetic"}, "notes_on_the_results": {"notes": ["Within 1.5 eV of the Fermi level the density of states, per eV and atom and averaged over about 0.1 eV, is highest (2.29) at −0.95 eV. It stays above half of that from −1.73 to −0.68 eV, which reaches beyond those 1.5 eV. Within 1.5 eV of the Fermi level it is lowest (0.47) at the upper end of that range.", "The remaining notes are on the crystal's structure and ground state.", "DFT often gives a metal weak moments that the real one lacks, so this one's may not be real."]}, "run_times": {"this_property": ["Our DFT code, r²SCAN single point with density of states (8 atoms, 420 k-points, 2,574-point k-mesh for the density of states, spin-polarised): 1.7 min on 16 vCPUs (AMD EPYC)."]}}